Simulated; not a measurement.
{"material": "ZnO/Cd₀.₂₅Zn₀.₇₅O on Cd₀.₁₂₅Zn₀.₈₇₅O(10−10)", "family": "junctions of wurtzite nitrides and oxides", "design": {"substrate": "Cd0.125Zn0.875O", "face": "10-10", "first": "ZnO", "second": "Cd0.25Zn0.75O"}, "junction": "ZnO/Cd₀.₂₅Zn₀.₇₅O on Cd₀.₁₂₅Zn₀.₈₇₅O(10−10)", "substrate": "Cd0.125Zn0.875O", "face": "10-10", "method": "VASP. Each layer is strained to the substrate's lattice and relaxed in r²SCAN+rVV10. Its band edges are HSE06's, plus the shift that spin–orbit coupling gives the valence edge in r²SCAN. A superlattice of the two, relaxed in r²SCAN, lines them up. An alloy's conduction edge is the centre of its lowest unfolded valley.", "check_against_measurements": {"summary": "Against ten measured wurtzite junctions, all with GaN or ZnO as one side, changes in the barrier for holes were worse than predicting none. That comes from ScAlN on GaN, which missed a second-hand value (Jin et al., 2020, as quoted by Lonergan et al., 2026) by 0.79 eV. Our DFT code gives the same barrier within 0.01, and the cause is unchecked. Scandium was left out of these rules after that was seen. The other nine missed by 0.07 on average, where their measured barriers average only 0.11 and none is over 0.25, so they miss the bar too. Of four barriers for electrons, two came out at about half the measured value, and one at over twice it. Larger barriers are unchecked, and the gaps weren't scored.", "properties": {"barrier for electrons": {"bar": "missed, with only four measured junctions against the six needed, which were 0.18 eV off on barriers that average 0.33", "least_change_taken_as_resolved": "0.35 eV"}, "barrier for holes": {"bar": "missed, with an error in a change of 0.25 eV, or 0.09 without one junction with scandium, where predicting no change has 0.17 and the bar is half of that", "least_change_taken_as_resolved": "0.35 eV"}}, "failed": {"barrier for holes, counting one junction with scandium, which was then left out of the family": "an error in a change of 0.25 eV, against a bar of 0.09 and 0.17 for predicting no change"}}, "limits": "The atoms are at rest and the interfaces abrupt. Each layer is taken as coherent and uniform, whether or not it could be grown so. This method's gaps are mostly too small, by up to about 0.3 eV in cubic III–V compounds, 0.5 in cubic II–VI ones and 0.9 in ZnO, so it can close a narrow gap that is really open. An alloy's small cell can split its top valence bands without any strain, which lifts its valence edge. The small cell also mixes the valleys, so the conduction edge can lie 0.3 eV above the cell's lowest level, and is then uncertain by about 0.1.", "definition": "A barrier is the step in energy that a carrier meets in passing from the first layer into the second, as the mean of the superlattice's two interfaces. For electrons it is the second layer's conduction edge less the first's, and for holes the first layer's valence edge less the second's.", "barriers_eV": {"HSE06": {"electrons": -0.473, "holes": -0.004}, "HSE06 with spin–orbit coupling": {"electrons": -0.473, "holes": -0.006}}, "alignment_as_calculated": "of type I, with both carriers in the second layer, though its smaller barrier is near enough to zero for the method's error to change the type", "first_layer": {"material": "ZnO", "cell": "four atoms", "unstrained_a_by_Vegards_law_A": 3.228, "mean_strain_in_plane_percent": 1.45, "strain_along_growth_axis_percent": -1.66, "mean_tensile_stress_in_plane_GPa": 2.8, "mean_bond_lengths_A": {"Zn–O": 1.978}, "band_gap_eV": {"HSE06": 2.405, "HSE06 with spin–orbit coupling": 2.401}, "HSE06_valleys_above_conduction_edge_eV": {"Γ": [0.0], "U": [4.82, 4.78, 4.82], "M": [5.38, 5.24, 5.38], "K": [6.75]}, "r2SCAN_splitting_of_top_two_valence_bands_eV": 0.073, "structure_before_relaxing": {"cell_A": [[5.291, 0.0, 0.0], [0.0, 3.274, 0.0], [0.0, -1.637, 2.771]], "symbols": ["Zn", "O", "Zn", "O"], "positions_A": [[1.323, -0.0, 1.848], [3.307, -0.0, 1.848], [3.968, 1.637, 0.924], [0.661, 1.637, 0.924]]}, "structure_after_relaxing": {"cell_A": [[5.291, 0.0, 0.0], [0.0, 3.274, 0.0], [0.0, -1.637, 2.749]], "symbols": ["Zn", "O", "Zn", "O"], "positions_A": [[1.324, -0.002, 1.828], [3.306, 0.002, 1.809], [3.969, 1.639, 0.921], [0.661, 1.635, 0.94]]}}, "second_layer": {"material": "Cd0.25Zn0.75O", "cell": "one special quasirandom structure of 32 atoms", "unstrained_a_by_Vegards_law_A": 3.32, "mean_strain_in_plane_percent": -1.42, "strain_along_growth_axis_percent": 1.64, "mean_tensile_stress_in_plane_GPa": -1.8, "mean_bond_lengths_A": {"Cd–O": 2.163, "Zn–O": 1.978}, "band_gap_eV": {"HSE06": 1.927, "HSE06 with spin–orbit coupling": 1.921}, "HSE06_valleys_above_conduction_edge_eV": {"Γ": [0.0], "U": [4.74, 4.81, 4.77], "M": [5.03, 5.11, 5.01], "K": [6.47]}, "r2SCAN_splitting_of_top_two_valence_bands_by_strain_and_the_cells_low_symmetry_eV": 0.065, "structure_before_relaxing": {"cell_A": [[10.582, 0.0, 0.0], [0.0, 6.548, 0.0], [0.0, -3.274, 5.8]], "symbols": ["Cd", "O", "Zn", "O", "Zn", "O", "Cd", "O", "Zn", "O", "Zn", "O", "Zn", "O", "Zn", "O", "Zn", "O", "Zn", "O", "Zn", "O", "Zn", "O", "Cd", "O", "Zn", "O", "Cd", "O", "Zn", "O"], "positions_A": [[1.323, -0.0, 1.933], [3.307, -0.0, 1.933], [3.968, 1.637, 0.967], [0.661, 1.637, 0.967], [1.323, -1.637, 4.833], [3.307, -1.637, 4.833], [3.968, -0.0, 3.867], [0.661, -0.0, 3.867], [1.323, 3.274, 1.933], [3.307, 3.274, 1.933], [3.968, 4.911, 0.967], [0.661, 4.911, 0.967], [1.323, 1.637, 4.833], [3.307, 1.637, 4.833], [3.968, 3.274, 3.867], [0.661, 3.274, 3.867], [6.614, -0.0, 1.933], [8.598, -0.0, 1.933], [9.259, 1.637, 0.967], [5.952, 1.637, 0.967], [6.614, -1.637, 4.833], [8.598, -1.637, 4.833], [9.259, -0.0, 3.867], [5.952, -0.0, 3.867], [6.614, 3.274, 1.933], [8.598, 3.274, 1.933], [9.259, 4.911, 0.967], [5.952, 4.911, 0.967], [6.614, 1.637, 4.833], [8.598, 1.637, 4.833], [9.259, 3.274, 3.867], [5.952, 3.274, 3.867]]}, "structure_after_relaxing": {"cell_A": [[10.582, 0.0, 0.0], [0.0, 6.548, 0.0], [0.0, -3.274, 5.845]], "symbols": ["Cd", "O", "Zn", "O", "Zn", "O", "Cd", "O", "Zn", "O", "Zn", "O", "Zn", "O", "Zn", "O", "Zn", "O", "Zn", "O", "Zn", "O", "Zn", "O", "Cd", "O", "Zn", "O", "Cd", "O", "Zn", "O"], "positions_A": [[1.254, 0.023, 1.977], [3.414, 0.024, 1.859], [3.969, 1.64, 0.94], [0.592, 1.761, 0.883], [1.243, -1.647, 4.892], [3.198, -1.718, 4.984], [4.03, -0.022, 3.92], [0.591, -0.018, 4.025], [1.325, 3.253, 1.929], [3.328, 3.253, 1.958], [3.875, 4.908, 0.962], [0.666, 4.789, 0.907], [1.236, 1.63, 4.884], [3.216, 1.714, 4.955], [3.778, 3.287, 3.914], [0.75, 3.272, 3.847], [6.656, 0.009, 1.895], [8.671, -0.013, 1.93], [9.225, 1.643, 0.937], [5.956, 1.543, 0.868], [6.647, -1.657, 4.88], [8.633, -1.688, 4.871], [9.199, -0.041, 3.88], [6.218, -0.089, 3.794], [6.579, 3.271, 2.02], [8.765, 3.272, 1.98], [9.295, 4.89, 0.962], [5.833, 5.025, 1.031], [6.661, 1.713, 4.906], [8.839, 1.649, 4.874], [9.354, 3.281, 3.873], [5.733, 3.427, 3.983]]}}, "superlattice_before_relaxing": {"cell_A": [[10.582, 0.0, 0.0], [0.0, 6.548, 0.0], [0.0, 0.0, 22.686]], "symbols": ["Zn", "O", "Zn", "O", "Zn", "O", "Zn", "O", "Zn", "O", "Zn", "O", "Zn", "O", "Zn", "O", "Zn", "O", "Zn", "O", "Zn", "O", "Zn", "O", "Zn", "O", "Zn", "O", "Zn", "O", "Zn", "O", "Zn", "O", "Zn", "O", "Zn", "O", "Zn", "O", "Zn", "O", "Zn", "O", "Zn", "O", "Zn", "O", "Zn", "O", "Zn", "O", "Zn", "O", "Zn", "O", "Zn", "O", "Zn", "O", "Zn", "O", "Zn", "O", "Cd", "O", "Zn", "O", "Zn", "O", "Cd", "O", "Zn", "O", "Zn", "O", "Zn", "O", "Zn", "O", "Zn", "O", "Zn", "O", "Zn", "O", "Zn", "O", "Cd", "O", "Zn", "O", "Cd", "O", "Zn", "O", "Cd", "O", "Zn", "O", "Zn", "O", "Cd", "O", "Zn", "O", "Zn", "O", "Zn", "O", "Zn", "O", "Zn", "O", "Zn", "O", "Zn", "O", "Zn", "O", "Cd", "O", "Zn", "O", "Cd", "O", "Zn", "O"], "positions_A": [[1.324, 6.546, 1.828], [3.306, 0.002, 1.809], [3.969, 1.639, 0.921], [0.661, 1.635, 0.94], [1.324, 4.909, 4.577], [3.306, 4.913, 4.558], [3.969, 0.002, 3.67], [0.661, 6.546, 3.689], [1.324, 3.272, 7.326], [3.306, 3.276, 7.307], [3.969, 4.913, 6.419], [0.661, 4.909, 6.438], [1.324, 1.635, 10.075], [3.306, 1.639, 10.056], [3.969, 3.276, 9.168], [0.661, 3.272, 9.188], [1.324, 3.272, 1.828], [3.306, 3.276, 1.809], [3.969, 4.913, 0.921], [0.661, 4.909, 0.94], [1.324, 1.635, 4.577], [3.306, 1.639, 4.558], [3.969, 3.276, 3.67], [0.661, 3.272, 3.689], [1.324, 6.546, 7.326], [3.306, 0.002, 7.307], [3.969, 1.639, 6.419], [0.661, 1.635, 6.438], [1.324, 4.909, 10.075], [3.306, 4.913, 10.056], [3.969, 0.002, 9.168], [0.661, 6.546, 9.188], [6.614, 6.546, 1.828], [8.597, 0.002, 1.809], [9.26, 1.639, 0.921], [5.952, 1.635, 0.94], [6.614, 4.909, 4.577], [8.597, 4.913, 4.558], [9.26, 0.002, 3.67], [5.952, 6.546, 3.689], [6.614, 3.272, 7.326], [8.597, 3.276, 7.307], [9.26, 4.913, 6.419], [5.952, 4.909, 6.438], [6.614, 1.635, 10.075], [8.597, 1.639, 10.056], [9.26, 3.276, 9.168], [5.952, 3.272, 9.188], [6.614, 3.272, 1.828], [8.597, 3.276, 1.809], [9.26, 4.913, 0.921], [5.952, 4.909, 0.94], [6.614, 1.635, 4.577], [8.597, 1.639, 4.558], [9.26, 3.276, 3.67], [5.952, 3.272, 3.689], [6.614, 6.546, 7.326], [8.597, 0.002, 7.307], [9.26, 1.639, 6.419], [5.952, 1.635, 6.438], [6.614, 4.909, 10.075], [8.597, 4.913, 10.056], [9.26, 0.002, 9.168], [5.952, 6.546, 9.188], [1.254, 0.023, 12.973], [3.414, 0.024, 12.855], [3.969, 1.64, 11.936], [0.592, 1.761, 11.879], [1.243, 4.901, 15.889], [3.198, 4.83, 15.98], [4.03, 6.526, 14.916], [0.591, 6.53, 15.021], [1.325, 3.253, 12.925], [3.328, 3.253, 12.954], [3.875, 4.908, 11.958], [0.666, 4.789, 11.903], [1.236, 1.63, 15.881], [3.216, 1.714, 15.951], [3.778, 3.287, 14.91], [0.75, 3.272, 14.843], [6.656, 0.009, 12.891], [8.671, 6.535, 12.926], [9.225, 1.643, 11.933], [5.956, 1.543, 11.864], [6.647, 4.891, 15.877], [8.633, 4.86, 15.867], [9.199, 6.507, 14.876], [6.218, 6.459, 14.79], [6.579, 3.271, 13.016], [8.765, 3.272, 12.976], [9.295, 4.89, 11.958], [5.833, 5.025, 12.028], [6.661, 1.713, 15.902], [8.839, 1.649, 15.87], [9.354, 3.281, 14.869], [5.733, 3.427, 14.98], [1.254, 3.297, 18.818], [3.414, 3.298, 18.7], [3.969, 4.914, 17.781], [0.592, 5.035, 17.724], [1.243, 1.627, 21.733], [3.198, 1.556, 21.825], [4.03, 3.252, 20.761], [0.591, 3.256, 20.866], [1.325, 6.527, 18.77], [3.328, 6.527, 18.799], [3.875, 1.634, 17.803], [0.666, 1.515, 17.748], [1.236, 4.904, 21.725], [3.216, 4.988, 21.796], [3.778, 0.013, 20.755], [0.75, 6.546, 20.688], [6.656, 3.283, 18.736], [8.671, 3.261, 18.771], [9.225, 4.917, 17.778], [5.956, 4.817, 17.709], [6.647, 1.617, 21.721], [8.633, 1.586, 21.712], [9.199, 3.233, 20.721], [6.218, 3.185, 20.635], [6.579, 6.545, 18.861], [8.765, 6.546, 18.821], [9.295, 1.616, 17.803], [5.833, 1.751, 17.873], [6.661, 4.987, 21.747], [8.839, 4.923, 21.715], [9.354, 0.007, 20.714], [5.733, 0.153, 20.824]]}, "superlattice_after_relaxing": {"cell_A": [[10.582, 0.0, 0.0], [0.0, 6.548, 0.0], [0.0, 0.0, 22.686]], "symbols": ["Zn", "O", "Zn", "O", "Zn", "O", "Zn", "O", "Zn", "O", "Zn", "O", "Zn", "O", "Zn", "O", "Zn", "O", "Zn", "O", "Zn", "O", "Zn", "O", "Zn", "O", "Zn", "O", "Zn", "O", "Zn", "O", "Zn", "O", "Zn", "O", "Zn", "O", "Zn", "O", "Zn", "O", "Zn", "O", "Zn", "O", "Zn", "O", "Zn", "O", "Zn", "O", "Zn", "O", "Zn", "O", "Zn", "O", "Zn", "O", "Zn", "O", "Zn", "O", "Cd", "O", "Zn", "O", "Zn", "O", "Cd", "O", "Zn", "O", "Zn", "O", "Zn", "O", "Zn", "O", "Zn", "O", "Zn", "O", "Zn", "O", "Zn", "O", "Cd", "O", "Zn", "O", "Cd", "O", "Zn", "O", "Cd", "O", "Zn", "O", "Zn", "O", "Cd", "O", "Zn", "O", "Zn", "O", "Zn", "O", "Zn", "O", "Zn", "O", "Zn", "O", "Zn", "O", "Zn", "O", "Cd", "O", "Zn", "O", "Cd", "O", "Zn", "O"], "positions_A": [[1.296, 6.56, 1.838], [3.271, 0.024, 1.867], [3.939, 1.616, 0.918], [0.602, 1.617, 0.927], [1.31, 4.909, 4.565], [3.295, 4.908, 4.575], [3.959, 0.006, 3.708], [0.628, 6.547, 3.693], [1.34, 3.273, 7.302], [3.322, 3.275, 7.316], [3.976, 4.915, 6.433], [0.668, 4.915, 6.431], [1.34, 1.661, 10.071], [3.323, 1.65, 10.079], [3.992, 3.272, 9.173], [0.668, 3.271, 9.145], [1.291, 3.253, 1.801], [3.272, 3.254, 1.812], [3.868, 4.935, 0.952], [0.667, 4.922, 0.938], [1.305, 1.634, 4.572], [3.288, 1.642, 4.585], [3.939, 3.27, 3.676], [0.644, 3.271, 3.673], [1.332, 6.544, 7.339], [3.315, -0.002, 7.332], [3.975, 1.633, 6.438], [0.668, 1.628, 6.438], [1.337, 4.883, 10.068], [3.318, 4.895, 10.072], [3.98, -0.002, 9.202], [0.682, 6.547, 9.209], [6.574, 6.586, 1.862], [8.559, -0.004, 1.779], [9.21, 1.631, 0.86], [5.941, 1.661, 0.901], [6.607, 4.91, 4.573], [8.592, 4.907, 4.557], [9.231, -0.001, 3.652], [5.944, 6.568, 3.725], [6.629, 3.276, 7.326], [8.612, 3.273, 7.33], [9.269, 4.909, 6.426], [5.961, 4.908, 6.436], [6.63, 1.616, 10.061], [8.615, 1.635, 10.126], [9.276, 3.267, 9.202], [5.975, 3.265, 9.189], [6.58, 3.266, 1.867], [8.569, 3.276, 1.77], [9.278, 4.914, 0.9], [5.838, 4.919, 1.122], [6.623, 1.646, 4.603], [8.603, 1.641, 4.562], [9.245, 3.274, 3.646], [5.928, 3.263, 3.721], [6.634, 6.547, 7.304], [8.62, -0.002, 7.337], [9.272, 1.636, 6.432], [5.958, 1.642, 6.451], [6.636, 4.927, 10.028], [8.619, 4.905, 10.118], [9.281, -0.001, 9.211], [5.96, 6.553, 9.145], [1.272, -0.001, 12.964], [3.436, -0.006, 12.782], [3.988, 1.661, 11.94], [0.652, 1.774, 11.9], [1.252, 4.898, 15.907], [3.208, 4.832, 15.962], [4.021, 6.518, 14.864], [0.619, 6.527, 15.021], [1.343, 3.272, 12.957], [3.352, 3.272, 12.953], [3.982, 4.879, 11.931], [0.654, 4.77, 11.897], [1.248, 1.628, 15.884], [3.231, 1.704, 15.926], [3.802, 3.286, 14.907], [0.757, 3.274, 14.866], [6.694, -0.025, 12.853], [8.706, 6.539, 12.956], [9.275, 1.651, 11.996], [5.958, 1.523, 11.902], [6.648, 4.888, 15.867], [8.633, 4.869, 15.871], [9.223, 6.513, 14.892], [6.206, 6.432, 14.747], [6.601, 3.296, 12.96], [8.785, 3.271, 13.02], [9.28, 4.884, 11.985], [5.945, 5.026, 11.846], [6.649, 1.691, 15.861], [8.831, 1.646, 15.875], [9.361, 3.286, 14.901], [5.759, 3.426, 14.936], [1.239, 3.293, 18.861], [3.4, 3.294, 18.686], [3.962, 4.908, 17.766], [0.594, 5.024, 17.74], [1.235, 1.598, 21.746], [3.188, 1.539, 21.796], [4.008, 3.254, 20.756], [0.584, 3.255, 20.926], [1.326, 6.531, 18.76], [3.332, 6.53, 18.776], [3.881, 1.637, 17.781], [0.666, 1.525, 17.752], [1.235, 4.931, 21.729], [3.217, 5.008, 21.78], [3.784, 0.014, 20.719], [0.737, 6.546, 20.669], [6.644, 3.283, 18.726], [8.661, 3.264, 18.757], [9.222, 4.918, 17.77], [5.95, 4.821, 17.701], [6.636, 1.652, 21.733], [8.618, 1.593, 21.645], [9.183, 3.251, 20.698], [6.194, 3.208, 20.63], [6.557, 6.544, 18.879], [8.742, 6.546, 18.788], [9.29, 1.618, 17.799], [5.839, 1.745, 17.849], [6.645, 4.979, 21.801], [8.819, 4.94, 21.657], [9.341, 0.018, 20.667], [5.742, 0.153, 20.867]]}, "run_times": ["r²SCAN+rVV10 relaxation of a strained layer in VASP, 2 runs (4 to 32 atoms): 160 to 2,297 s each on 16 vCPUs (AMD EPYC, Intel Xeon).", "r²SCAN and HSE06 levels of a strained layer in VASP, 2 runs (4 to 32 atoms): 292 to 4,511 s each on 16 vCPUs (AMD EPYC).", "r²SCAN levels of a strained layer, without and with spin–orbit coupling, in VASP, 2 runs (4 to 32 atoms): 117 to 1,246 s each on 16 vCPUs (AMD EPYC).", "r²SCAN relaxation of the superlattice in VASP (128 atoms): 1,987 s on 60 vCPUs (AMD EPYC)."]}